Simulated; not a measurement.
{"formula": "Sr2MgTeO6", "space_group": "C2/m", "property": "point defect", "of": {"defect": "N on O's site", "site": ["O", "8j", 0.024, 0.2584, 0.2842]}, "method": {"name": "r²SCAN supercell at one k-point, searched from several starting structures in PBEsol, corrected for its size, and set against HSE06's band edges", "program": "VASP 6.6.1, with our DFT code for the band edges and the permittivity, and pydefect 0.10.1 for the correction", "known_error": "Twenty-four acceptors' levels were 0.26 eV from measured ones on average, and mostly too deep; formation energies were 0.5 eV off for Schottky and Frenkel pairs, nearly all in halides, and a like calculation of neutral oxygen vacancies was 0.8 eV off."}, "notes": ["Charges from +1 to −1 were calculated, in a supercell of 60 atoms whose images lie 9.7 Å apart. There, at one mean-value k-point, away from Γ, VASP relaxed eleven defect structures with PBEsol, and then, with r²SCAN, the best at each charge that the defect held. A relaxation stops, often at its first step in the second functional, once it is predicted to gain under 4 meV more in the first or 8 meV in the second, and that gain is counted. One that runs out of steps may have up to 50 meV left. The size correction (after Kumagai and Oba) uses a static permittivity of 12.9 to 15.8 by axis. Of two sites it is on the one that is lowest at a charge of −1, by 0.02 eV in PBEsol. Its other charges were started only there, and on another site its levels may differ.", "N₂ and O₂ are taken as no richer than at 1000 K and 1 bar, and all else is at 0 K.", "Each charge's spin was chosen at a k-point that splits degenerate levels, and in PBEsol unless another came close there, so a higher one may be the true one. Only the nearest neighbours are listed, so longer bonds may be left out. HSE06 often makes so wide a gap too narrow, by a few tenths of an eV or, in the widest, by over 2 eV, so levels may lie further from one edge or both than is given, and one just inside the true gap may be missed. The edges' error also passes into the formation energies of charged states, and of those with a shallow or localised carrier.", "The remaining notes are on the crystal's structure and ground state.", "The gap in r²SCAN is typically 20 to 30% too narrow, by our tests."], "values": {"host_band_gap_eV": 4.58, "stable_charges": [1, 0, -1], "transition_levels": [{"charges": "+1/0", "above_valence_band_eV": 1.38, "below_conduction_band_eV": 3.2}, {"charges": "0/-1", "above_valence_band_eV": 2.37, "below_conduction_band_eV": 2.22}], "formation_energy_with_fermi_level_at_valence_band_top_eV": {"+1": 2.38, "0": 3.76, "-1": 6.13}, "formation_energy_with_fermi_level_in_mid_gap_eV": 3.76, "growth_for_these_energies": {"favours_the_defect": "most", "chemical_potentials_from_elements_at_0_K_eV": {"N": -1.03, "O": -2.35}, "in_equilibrium_with": ["N₂ gas at 1000 K and 1 bar", "solid Sr₃TeO₆ from the Materials Project", "solid MgO from the Materials Project", "solid SrTe from the Materials Project"]}, "unpaired_electrons": {"+1": 2, "0": 1, "-1": 0}, "capture_of_a_carrier": {"charge_before": -1, "captures": "hole", "zero_phonon_line_eV": 2.37, "relaxation_energy_eV": 1.13, "mean_phonon_energy_meV": 53, "huang_rhys_factor": 21.4, "classical_barrier_to_nonradiative_capture_eV": 0.34, "emission_peak_if_radiative_eV": 1.24, "emission_width_at_300_K_eV": 0.66}}, "structure": {"cell": {"a": 9.694, "b": 5.596, "c": 5.63, "beta": 125.43}, "sites": [["Sr", "4i", 0.2499, 0, 0.7481], ["Mg", "2a", 0, 0, 0], ["Te", "2d", 0, 0.5, 0.5], ["O", "4i", 0.2594, 0, 0.2133], ["O", "8j", 0.024, 0.2584, 0.2842]], "relaxed_in": "r²SCAN", "starting_structure": "a calculated one from the Materials Project"}, "ground_state": {"method": "r²SCAN", "program": "our DFT code", "energy_above_hull_meV_per_atom": 0, "magnetic_order": "none"}, "notes_on_the_results": {"notes": ["Aligned by the mean electrostatic potential, HSE06's valence-band top lies 0.84 eV below r²SCAN's, and its conduction-band bottom 0.27 eV above r²SCAN's, whose gap is 3.47 eV with the supercell's settings. These values leave out spin–orbit coupling, which hardly changes the ground state's gap. Unless it is said below, a deep level stays put while those edges move, so its depth changes by that edge's shift.", "At a charge of −1, it has 1 Te at 1.89 Å, 1 Mg at 2.04 Å and 2 Sr at 2.64 Å, where O had 1 Te at 1.92 Å, 1 Mg at 2.07 Å and 2 Sr at 2.67 Å. At a charge of 0, with one unpaired electron and 74% of the atoms' spin on one N, it has 1 Te at 1.98 Å, 1 Mg at 2.10 Å and 3 Sr at 2.74 to 2.91 Å, where O had 1 Te at 1.92 Å, 1 Mg at 2.07 Å and 3 Sr at 2.66 to 2.93 Å. At a charge of +1, with two unpaired electrons and 71% of the atoms' spin on one N, it has 1 Te at 2.05 Å, 1 Mg at 2.14 Å and 4 Sr at 2.85 to 2.98 Å, where O had 1 Te at 1.92 Å, 1 Mg at 2.07 Å and 4 Sr at 2.66 to 2.95 Å.", "At a charge of −1 the defect can capture a hole from the valence-band top, which frees 2.37 eV. The atoms then move, by 2.6 amu^½ Å in mass-weighted distance, and give 1.13 eV to phonons, so the emission peaks at 1.24 eV. Of that relaxation, 0.46 eV is the correction for the cell's size, mostly for the ions' polarisation beyond it. The motion and its forces are only those within the cell. By the forces that set off that motion, the phonons' mean energy is 53 meV, and so the Huang–Rhys factor is 21. That makes the band 0.58 eV wide at half its height in the cold, and 0.66 eV at 300 K. The two states' parabolas cross 0.34 eV up, which is the classical barrier to capture without light. Any error in HSE06's gap passes into these energies. Stiff modes rule the phonons' mean energy, so the Huang–Rhys factor is a lower bound. The hole is taken from its band's edge, though by this method it first traps itself in this crystal, by 0.46 eV, which would lower the zero-phonon line by as much. In our tests in GaN, this method's emission peaks were 0.15 to 0.9 eV too low."]}, "run_times": {"this_property": ["Our DFT code, r²SCAN single point (10 atoms, 4×4×4 k-mesh): 4 s on 4 vCPUs (Intel Xeon 6975P-C).", "Our DFT code, HSE06 single point with band energies (10 atoms, 48 k-points, bands at 2 k-points): 35 s on 16 vCPUs (AMD EPYC).", "Our DFT code, r²SCAN single point with band energies (10 atoms, 162 k-points, bands at 4 k-points): 7 s on 4 vCPUs (AMD EPYC).", "Our DFT code, r²SCAN DFPT Γ-point phonons, permittivity and Born charges with their ground state (10 atoms, 4×4×4 k-mesh, further k-points of its own for the field's response): 88 s on 4 vCPUs (Intel Xeon Platinum 8488C).", "pydefect, finite-size charge corrections, 12 runs: 2 to 3 s each on 4 vCPUs, summing to 28 s.", "Its runs, timed or not, include those on the perfect crystal, and any on an element, but not those behind its hull of competing phases."]}}